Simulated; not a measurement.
{"formula": "IrPd3Ge4", "space_group": "Pm", "property": "relaxed structure and formation energy", "method": {"name": "r²SCAN", "program": "dft", "known_error": "On alloys and other crystals with few anions or none in our tests, it missed measured formation enthalpies by 0.05 eV per atom and volumes by 1.5% on average. Its competing phases and elements may have used any of our builds. Put on one zero, their energies agreed within 0.13 meV per atom in nine of ten, but about one magnetic run in fifty ended in another state."}, "notes": ["A learned potential took the relaxation's first steps, and DFT finished it. No distortion of lower symmetry was looked for, except any that an order of spins or orbitals brings, so the crystal may be unstable against one.", "The values with spin–orbit coupling rest on a further run, with no atom moved. All the others leave it out.", "The hull is built from a list of measured and predicted phases of these elements, in the same method. Most of those were relaxed by a learned potential and then loosely by DFT, which in a few left the potential's cell as it was.", "In our tests the cohesive energies of 22 transition metals missed by 0.4 eV per atom on average, and a compound carries its elements' errors in proportion.", "The states at the Fermi level are averaged over about 0.1 eV.", "A label such as Pd1 counts that element's sites, in the structure's order.", "The formation energy is relative to fcc Ir, fcc Pd (ferromagnetic in r²SCAN, unlike the real metal; the moments lower that metal by about 10 meV per Pd atom) and diamond Ge.", "Our list of phases has no other structure of this formula, so none was compared."], "values": {"formation_energy_eV_per_atom": -0.416, "energy_above_hull_meV_per_atom": 0, "cohesive_energy_eV_per_atom": 4.78, "band_gap_eV": 0.0, "states_at_fermi_level_per_eV_per_atom": 0.24, "unenhanced_sommerfeld_coefficient_mJ_per_K2_per_mol_of_atoms": 0.56, "density_g_per_cm3": 10.44, "volume_Å3_per_atom": 15.95, "magnetic_order": "none", "formation_energy_with_spin_orbit_eV_per_atom": -0.408, "band_gap_with_spin_orbit_eV": 0.0, "states_at_fermi_level_with_spin_orbit_per_eV_per_atom": 0.24, "dimensions_of_bonding": 3, "is_polar": true, "nearest_neighbours_Å": {"Ir–Ge": 2.45, "Pd–Ge": 2.46}, "neighbours": {"Ir": "6 Ge at 2.45 to 2.61 Å and 4 Pd (1 at 2.93, 1 at 2.97 and 2 at 3.01 Å)", "Pd1 and Pd2": "6 Ge at 2.46 to 2.63 Å, 2 Ir at 2.93 to 3.01 Å and 2 Pd at 2.93 to 3.00 Å", "Pd3": "6 Ge at 2.53 to 2.69 Å and 4 Pd (1 at 2.93, 1 at 2.94 and 2 at 3.00 Å)", "Ge1": "1 Ir at 2.45 Å and 5 Pd (2 at 2.54, 2 at 2.62 and 1 at 2.63 Å)", "Ge2": "5 Pd (1 at 2.46, 2 at 2.52 and 2 at 2.66 Å), 1 Ir at 2.61 Å and 2 Ge at 2.90 Å", "Ge3": "2 Ir at 2.49 Å, 4 Pd (1 at 2.53 and 3 at 2.63 Å) and 2 Ge at 2.90 Å", "Ge4": "4 Pd (1 at 2.47, 2 at 2.56 and 1 at 2.69 Å) and 2 Ir at 2.56 Å"}, "shortest_distances_of_other_pairs_Å": {"Ir–Ir": 3.57}, "lowest_mixture_of_other_formulas": [{"formula": "PdGe", "space_group": "Pnma", "share_of_atoms": 0.5, "formation_energy_eV_per_atom": -0.418, "structure_is_from": "the Materials Project"}, {"formula": "IrPdGe2", "space_group": "P2_1/m", "share_of_atoms": 0.5, "formation_energy_eV_per_atom": -0.414, "structure_is_from": "OQMD"}], "energy_above_that_mixture_meV_per_atom": 0}, "structure": {"cell": {"a": 5.708, "b": 3.573, "c": 6.258, "beta": 90.2}, "sites": [["Ir", "1a", 0, 0, 0], ["Pd", "1a", 0.4972, 0, 0.1191], ["Pd", "1b", 0.0032, 0.5, 0.6126], ["Pd", "1b", 0.5013, 0.5, 0.5036], ["Ge", "1a", 0.3123, 0, 0.7333], ["Ge", "1a", 0.8196, 0, 0.3821], ["Ge", "1b", 0.1796, 0.5, 0.225], ["Ge", "1b", 0.7007, 0.5, 0.8937]], "relaxed_in": "r²SCAN", "before_relaxation": {"source": "a calculated one from the Open Quantum Materials Database", "space_group": "Pm", "cell": {"a": 5.814, "b": 3.533, "c": 6.358, "beta": 90.2}, "sites": [["Ir", "1a", 0, 0, 0], ["Pd", "1a", 0.4959, 0, 0.121], ["Pd", "1b", 0.0041, 0.5, 0.6128], ["Pd", "1b", 0.5019, 0.5, 0.5044], ["Ge", "1a", 0.3126, 0, 0.7382], ["Ge", "1a", 0.818, 0, 0.3792], ["Ge", "1b", 0.1807, 0.5, 0.2299], ["Ge", "1b", 0.701, 0.5, 0.8909]]}}, "notes_on_the_results": {"notes": ["The relaxed crystal is itself among the listed phases, one from OQMD.", "No lower state came from starting with parallel or opposed spins."]}, "run_times": {"relaxation_and_ground_state": ["The learned potential PET-MAD, first guess at the structure, which DFT may not use (8 atoms): 13 s on 4 vCPUs (Intel Xeon).", "r²SCAN single point, 7 runs (8 atoms): from 15 s (240 k-points, light settings) to 26 s (240 k-points, spin-polarised, light settings) on 4 vCPUs (AMD EPYC), summing to 2.2 min.", "r²SCAN single point, 5 runs: from 14 s (8 atoms, 672 k-points) to 21 s (16 atoms, 120 k-points, spin-polarised, light settings) on 16 vCPUs (AMD EPYC), summing to 92 s.", "r²SCAN relaxation, 2 runs (8 atoms): 19 s (288 k-points, 6 steps) and 25 s (672 k-points, 4 steps) on 16 vCPUs (AMD EPYC).", "r²SCAN single point with band energies (8 atoms, 360 k-points, bands at 454 k-points): 19 s on 16 vCPUs (AMD EPYC).", "r²SCAN single point with density of states (8 atoms, 160 k-points, 1,280-point k-mesh for the density of states): 19 s on 16 vCPUs (AMD EPYC).", "r²SCAN+SOC single point with density of states (8 atoms, 160 k-points, 1,280-point k-mesh for the density of states): 46 s on 16 vCPUs (AMD EPYC).", "Together these used 68 vCPU-minutes."]}}